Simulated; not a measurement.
{"formula": "Rb2CaNpTe4", "space_group": "P2/m", "property": "effective masses", "method": {"name": "r²SCAN+rVV10 without spin–orbit coupling or phonons, as the bare bands' conductivity masses, averaged over each edge's carriers at 300 K", "program": "The DFT code and BoltzTraP2 26.3.1", "known_error": "We have no test on magnets or on bands as narrow as its electrons', whose masses depend strongly on the functional, and whose real carriers often hop as small polarons."}, "notes": ["A carrier's mass is the harmonic mean over directions.", "The distance to the next band is the least at one k-point, among the states within 0.1 eV of the edge.", "The moments are held in their order, which a real crystal may have lost at 300 K. Another order, even of nearly the same energy, can halve or double a heavy mass.", "Values are capped at 50 mₑ. A heavier mass is only rough, and the interpolation's noise can make it far too light.", "In reality an actinide's 5f bands are much changed by spin–orbit coupling and by correlation, which are left out, so the figures for any edge that is made of them are only a rough guide.", "The remaining notes are on the crystal's structure and ground state.", "A partly filled 5f shell has several states in r²SCAN, and a calculation can end in one that is up to 0.1 eV per atom above the lowest, with another gap and another ranking of the magnetic orders.", "The ground state's moments on neptunium are the spins alone, without the orbital moments that spin–orbit coupling brings. The real moments on neptunium, and their order, may be quite different, or they may vanish.", "The ground state's two gaps alone don't show whether spin–orbit coupling has inverted the bands.", "r²SCAN+rVV10 can choose the wrong magnetic order, or give one to a crystal that really has none."], "caution": "Some of these results are doubtful; see the notes after them.", "values": {"electron_mass_mₑ": 5.4, "electron_masses_by_direction_mₑ": {"along b": 2.0, "at 3° from a": 23, "at 3° from the normal to the ab plane": "over 50"}, "electron_density_of_states_mass_mₑ": 6.0, "effective_density_of_conduction_states_at_300_K_per_cm3": 3.7e+20, "distance_to_the_next_conduction_band_of_its_spin_eV": 0.01, "hole_mass_mₑ": 1.0, "hole_masses_by_direction_mₑ": {"along a": 0.39, "along b": 2.7, "normal to the ab plane": "over 50"}, "hole_density_of_states_mass_mₑ": 1.7, "effective_density_of_valence_states_at_300_K_per_cm3": 5.7e+19, "distance_to_the_next_valence_band_of_its_spin_eV": 0.2}, "structure": {"cell": {"a": 7.965, "b": 4.566, "c": 8.723, "beta": 107.03}, "sites": [["Rb", "1a", 0, 0, 0], ["Rb", "1e", 0.5, 0.5, 0], ["Ca", "1f", 0, 0.5, 0.5], ["Np", "1g", 0.5, 0, 0.5], ["Te", "2m", 0.2465, 0, 0.7013], ["Te", "2n", 0.2738, 0.5, 0.2994]], "relaxed_in": "r²SCAN+rVV10", "starting_structure": "a calculated one from the Alexandria database"}, "ground_state": {"method": "r²SCAN+rVV10", "program": "dft", "energy_above_hull_meV_per_atom": 40, "magnetic_order": "antiferromagnetic"}, "notes_on_the_results": {"notes": ["Electrons: 1.96 mₑ along b, 22.9 at 3° from a and 210 at 3° from the normal to the ab plane, with a harmonic mean of 5.38. Their density-of-states mass, with all bands and valleys, is 5.96 mₑ. At the edge's own wavevector, the next band of its spin lies 0.17 eV higher. Among the states within 0.1 eV of the edge, that vertical distance falls to about 0.01 eV.", "Holes: 0.39 mₑ along a, 2.67 along b and 90 normal to the ab plane, with a harmonic mean of 1.02. Their density-of-states mass, with all bands and valleys, is 1.73 mₑ. At the edge's own wavevector, the next band of its spin lies 0.27 eV lower. Among the states within 0.1 eV of the edge, that vertical distance falls to about 0.20 eV.", "The gap of these bands, 0.40 eV, is well under HSE06's, 1.13, so their edges may be other states than the real ones, or have other shapes.", "The magnetic cell is twice as large as the crystal's primitive cell. That folds the bands, so the next band can be the same one, brought from another wavevector.", "The remaining notes are on the crystal's structure and ground state.", "In r²SCAN+rVV10, a gap as narrow as this crystal's is often half the real one, or less."]}, "run_times": {"this_property": ["r²SCAN+rVV10 single point with band energies, 7 runs (16 atoms, 64 k-points, spin-polarised): from 60 s (bands at 1 k-point) to 6.3 min (bands at 320 k-points) on 16 vCPUs, summing to 22 min.", "BoltzTraP2, band interpolation and Boltzmann transport (16 atoms, 16 bands, 444 irreducible k-points): 17 s on 4 vCPUs (Intel Xeon).", "Together these used 5.8 vCPU-hours."]}}